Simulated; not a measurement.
{"formula": "CsLiTcI6", "space_group": "P312", "property": "band gap", "method": {"name": "HSE06, without phonons or spin–orbit coupling", "program": "dft", "known_error": "In our one test on a magnet of a 4d or 5d metal HSE06's gap was about 2 eV wider than the measured one, and in 44 magnetic insulators of 3d metals it missed by 0.7 eV on average."}, "notes": ["Whether the gap is direct is judged in the zone of the magnetic cell, which is twice as large as the crystal's primitive cell and folds its bands.", "Spin–orbit coupling, which is left out, may change this gap.", "The remaining notes are on the crystal's structure and ground state.", "r²SCAN+rVV10 can choose the wrong magnetic order, or give one to a crystal that really has none."], "structure": {"cell": {"a": 7.273, "c": 8.622}, "sites": [["Cs", "1a", 0, 0, 0], ["Li", "1d", "1/3", "2/3", 0.5], ["Tc", "1f", "2/3", "1/3", 0.5], ["I", "6l", 0.3688, 0.0178, 0.6842]], "relaxed_in": "r²SCAN+rVV10", "starting_structure": "a calculated one from the Alexandria database"}, "values": {"band_gap_eV": 2.02, "gap_type": "indirect, but nearly direct", "least_direct_gap_eV": 2.04, "band_gap_with_spin_orbit_eV": null}, "ground_state": {"method": "r²SCAN+rVV10", "program": "dft", "energy_above_hull_meV_per_atom": 91, "band_gap_eV": 1.38, "band_gap_with_spin_orbit_eV": 1.04, "magnetic_order": "antiferromagnetic"}, "notes_on_the_results": {"notes": ["HSE06 with spin–orbit coupling isn't set up here for magnets. The change that the coupling makes in r²SCAN+rVV10 would leave a gap of 1.68 eV, but what it does to this partly filled shell there needn't hold in HSE06."]}, "run_times": {"this_property": ["HSE06 single point with band energies (18 atoms, 12 k-points, bands at 4 k-points, spin-polarised): 3.1 min on 32 vCPUs (Intel Xeon)."]}}